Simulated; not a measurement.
{"material": "amorphous SiO₂/largely crystalline HfO₂ with an oxide layer of 50% Ac and 50% Ce, at 3.6×10¹⁴ cations/cm²", "family": "thinner and thicker dipole layers between amorphous silica and largely crystalline hafnia", "design": {"dopant": "Ce", "codopant": "Ac", "share": 50, "cations": 4}, "added_cations_1e14_per_cm2": {"Ac": 1.81, "Ce": 1.81}, "method": "Learned potentials made this structure. NEP89 quenched the two films, and PET-MAD relaxed them, and then, with every mass set to 25 u, melted the middle of the stack at 5000 K, held it at 3200 K for 4.5 ps, cooled it to 1400 K in 9 ps and then to 100 K, and relaxed it. r²SCAN at 500 eV (PAW, Γ point, dipole correction) then relaxed it for up to 12 steps, towards 0.12 eV/Å. Atoms tagged 0 stayed where the potentials put them, and those tagged 2 moved as one body. The undoped stacks' and crystalline oxides' values were calculated beforehand in the DFT code, with the same PAW files. A threshold shift is the vacuum step of a blank, which is the same stack with a layer of HfO₂, less this stack's. The blank's layer has as many cations as this one. What HSE06 adds to the blank is taken from a blank with eight. No cell was tested for whether bonds still join the silica to the hafnia.", "check_against_measurements": "At this dose the method failed its check. With La, Al and Y, mean shifts from the blank were 0.165 V off, where predicting no shift gives 0.166, though the three came out in the measured order. From the stack with no layer, which wasn't the check's zero, they were 0.05 V off. The measured values were interpolated or scaled from other doses, and the other elements and quantities are unchecked at this one. No measured shift was compared for Ac. No measured shift was compared for Ce.", "limits": "There is no silicon channel, gate metal or fixed charge, and the layer was put at the interface by hand. The potentials have no explicit long-range electrostatics. PET-MAD's energies favour large dipoles more than r²SCAN's do, so it probably exaggerates differences between layers. The slab's free faces can set its gap. The melt's height is fixed by an assumed volume for each oxide, which the added thickness mostly repeats.", "note": "This is one small glass. Its step scatters from glass to glass by 0.6 to 1.2 V, depending on the layer, so only the mean of many is a prediction. A state's shares are as the DFT code divides it among the atoms, and another division would give other shares.", "zero_of_the_shifts": "The blank only adds HfO₂ to HfO₂, which should shift nothing, yet its vacuum step lies 0.21 ± 0.05 V from that of the stack with no layer, for an unknown cause. So the zero of these shifts is unsure by about that much, and those from the blank were mostly more negative than the measured ones.", "threshold_shift_of_all_cells_V": {"mean": -0.385, "standard_error": 0.079, "cells": 124, "mean_from_the_stack_with_no_layer": -0.179}, "r2SCAN": {"vacuum_step_hafnia_less_silica_eV": -1.126, "slab_gap_eV": 1.154, "highest_filled_state_shares": {"Si": 0.0, "O": 0.93, "Hf": 0.05, "Ce": 0.0, "Ac": 0.02}, "lowest_empty_state_shares": {"Si": 0.0, "O": 0.04, "Hf": 0.0, "Ce": 0.95, "Ac": 0.0}, "threshold_shift_V": -0.586, "largest_force_left_eV_per_angstrom": 0.569, "dopants": {"Ac": {"effective_coordination_number": 5.69, "oxygen_bond_angstrom": 2.491, "share_of_its_oxygens_on_Si": 0.15, "share_of_its_oxygens_on_Hf": 0.85}, "Ce": {"effective_coordination_number": 5.49, "oxygen_bond_angstrom": 2.279, "share_of_its_oxygens_on_Si": 0.5, "share_of_its_oxygens_on_Hf": 0.5}}, "Si_O_Si_bridges": 43, "oxygens_on_one_Si": 10, "O_O_bonds": 0}, "structure_from_the_learned_potentials": {"cell_angstrom": [10.5, 10.5, 29.0], "elements": "Si O Si O O O O Si Si Si O Si Si O O O O O Si O O O Si Si O O Si O O Si Si O Si O O O O O Si O O Si O O O O O Si Si O O O O Si Si O O O O O O Si Si O O O O Si O Si O O O Hf Hf O Hf Hf O Hf Hf O O O O O O O O O Hf Hf Hf O O O O O O O Hf Hf Hf Hf O O O O Hf O O O Hf O O Hf O O O O O Hf O O O O O Hf O O O O Hf O Hf Hf Hf Hf O O O O O Hf Ce Ac O O O Ce O O O O Ac", "tags": "11111001000011011001110101010110000100111000010100101100000111001011101122211121121121111122211112121112121211111212221211212212111211111211122111111111111", "positions_angstrom": [[7.222, 6.661, 10.227], [0.546, 10.225, 12.471], [4.448, 2.735, 13.555], [3.868, 6.105, 19.303], [6.682, 3.116, 10.614], [4.228, 0.771, 6.308], [3.615, 0.023, 8.662], [10.267, 6.616, 10.432], [8.544, 1.323, 6.424], [1.654, 8.799, 6.928], [7.317, 7.693, 6.405], [6.32, 3.353, 6.46], [2.33, 4.55, 15.057], [2.221, 4.271, 16.739], [10.498, 6.438, 8.849], [5.174, 4.656, 9.229], [8.719, 6.38, 10.732], [3.289, 8.769, 6.759], [4.272, 9.977, 7.277], [6.771, 8.164, 10.586], [4.365, 10.003, 14.597], [6.428, 5.681, 11.327], [1.027, 1.058, 6.139], [5.548, 3.109, 9.421], [3.034, 5.487, 8.325], [3.756, 8.54, 12.459], [7.544, 6.204, 7.048], [0.194, 8.07, 10.958], [8.376, 9.32, 8.288], [4.969, 9.188, 13.36], [6.718, 4.137, 11.895], [3.107, 3.1, 7.434], [0.102, 6.146, 7.269], [7.594, 2.522, 5.875], [7.888, 10.376, 6.008], [1.924, 2.984, 11.691], [9.104, 5.886, 6.74], [1.35, 9.315, 8.47], [1.633, 4.308, 10.828], [9.88, 10.496, 10.086], [0.535, 5.407, 11.253], [2.081, 4.222, 7.969], [1.308, 1.248, 7.745], [0.946, 4.78, 6.962], [2.177, 1.953, 5.361], [5.261, 3.963, 12.726], [8.712, 1.345, 8.068], [7.157, 9.547, 11.342], [7.343, 9.203, 7.008], [6.665, 4.953, 6.467], [5.068, 7.123, 17.131], [1.139, 9.95, 5.881], [7.279, 0.238, 10.217], [3.976, 5.66, 9.603], [8.544, 0.18, 9.192], [5.803, 9.532, 7.4], [6.145, 2.661, 7.938], [0.892, 7.412, 6.62], [7.179, 6.339, 8.626], [8.064, 4.121, 12.741], [1.35, 3.763, 9.334], [3.058, 1.911, 11.103], [2.012, 0.276, 8.856], [4.918, 3.121, 5.623], [3.884, 1.611, 12.481], [10.025, 1.533, 5.779], [2.081, 0.839, 10.373], [10.114, 9.539, 11.419], [4.2, 2.394, 10.028], [3.613, 2.255, 6.134], [4.422, 7.015, 10.261], [8.602, 9.329, 12.025], [2.084, 9.635, 21.79], [9.09, 7.964, 22.92], [0.35, 5.527, 21.312], [0.843, 5.722, 19.252], [9.044, 2.643, 20.711], [9.049, 2.383, 16.534], [9.099, 4.538, 21.818], [3.791, 5.574, 17.359], [5.636, 7.906, 19.122], [7.34, 6.719, 23.048], [3.76, 8.78, 19.539], [7.41, 1.162, 20.461], [5.588, 1.571, 22.495], [3.867, 3.618, 20.296], [7.106, 9.081, 19.991], [7.809, 3.881, 15.621], [7.269, 8.413, 17.734], [7.319, 1.361, 16.877], [3.831, 0.236, 22.327], [7.332, 0.235, 22.339], [5.587, 7.972, 22.914], [3.854, 1.457, 16.771], [5.558, 1.786, 18.761], [9.004, 10.205, 18.493], [0.2, 1.207, 16.747], [3.842, 9.158, 23.63], [0.347, 8.839, 19.437], [9.09, 1.568, 22.51], [0.387, 0.397, 18.574], [9.322, 4.366, 14.319], [3.716, 0.555, 18.53], [3.85, 5.53, 21.311], [3.102, 3.295, 14.31], [2.089, 1.572, 22.493], [7.315, 6.371, 19.32], [2.079, 7.065, 21.114], [0.004, 7.646, 15.729], [2.126, 9.918, 17.872], [1.845, 8.543, 15.105], [5.324, 4.318, 17.091], [2.158, 2.65, 20.813], [5.6, 4.544, 21.807], [9.952, 4.245, 16.814], [0.329, 0.234, 22.338], [5.58, 7.064, 21.108], [3.84, 6.717, 23.051], [5.562, 7.738, 13.923], [0.336, 9.154, 23.639], [2.307, 7.133, 17.305], [7.033, 0.12, 18.569], [7.329, 9.156, 23.639], [5.5, 2.206, 14.606], [2.099, 4.542, 21.809], [0.34, 6.713, 23.057], [7.341, 3.675, 20.236], [7.355, 5.528, 21.31], [0.366, 3.596, 20.391], [9.173, 6.359, 14.874], [9.808, 2.417, 14.631], [5.589, 9.636, 21.778], [5.566, 2.404, 16.583], [9.848, 9.331, 15.307], [0.707, 3.915, 18.256], [8.836, 8.163, 19.164], [5.635, 2.663, 20.696], [2.086, 7.967, 22.919], [9.621, 7.274, 17.483], [0.908, 4.817, 14.381], [0.303, 1.058, 20.523], [9.093, 7.06, 21.112], [9.084, 9.631, 21.793], [2.045, 7.827, 19.187], [3.613, 8.672, 16.137], [0.969, 0.455, 14.564], [1.901, 2.15, 18.785], [3.085, 5.064, 10.899], [6.054, 9.963, 12.437], [4.324, 6.55, 12.536], [9.536, 2.465, 18.641], [3.419, 5.783, 15.054], [5.229, 9.829, 17.917], [3.738, 1.103, 20.511], [7.459, 6.125, 16.715]]}, "structure_after_r2SCAN": {"cell_angstrom": [10.5, 10.5, 29.0], "elements": "Si O Si O O O O Si Si Si O Si Si O O O O O Si O O O Si Si O O Si O O Si Si O Si O O O O O Si O O Si O O O O O Si Si O O O O Si Si O O O O O O Si Si O O O O Si O Si O O O Hf Hf O Hf Hf O Hf Hf O O O O O O O O O Hf Hf Hf O O O O O O O Hf Hf Hf Hf O O O O Hf O O O Hf O O Hf O O O O O Hf O O O O O Hf O O O O Hf O Hf Hf Hf Hf O O O O O Hf Ce Ac O O O Ce O O O O Ac", "tags": "11111001000011011001110101010110000100111000010100101100000111001011101122211121121121111122211112121112121211111212221211212212111211111211122111111111111", "positions_angstrom": [[7.204, 6.704, 10.231], [0.624, 10.193, 12.387], [4.656, 2.568, 13.354], [4.101, 5.558, 18.937], [6.734, 3.146, 10.493], [4.228, 0.771, 6.308], [3.615, 0.023, 8.662], [10.267, 6.591, 10.434], [8.544, 1.323, 6.424], [1.654, 8.799, 6.928], [7.317, 7.693, 6.405], [6.32, 3.353, 6.46], [2.748, 4.298, 14.899], [2.624, 3.999, 16.546], [10.498, 6.438, 8.849], [5.147, 4.716, 9.248], [8.716, 6.479, 10.734], [3.289, 8.769, 6.759], [4.272, 9.977, 7.277], [6.72, 8.207, 10.591], [4.284, 10.146, 14.544], [6.425, 5.705, 11.276], [1.027, 1.058, 6.139], [5.545, 3.164, 9.383], [3.034, 5.487, 8.325], [3.858, 9.006, 12.192], [7.544, 6.204, 7.048], [0.319, 8.005, 10.972], [8.376, 9.32, 8.288], [4.993, 9.442, 13.266], [6.722, 4.165, 11.777], [3.107, 3.1, 7.434], [0.102, 6.146, 7.269], [7.594, 2.522, 5.875], [7.888, 10.376, 6.008], [2.006, 2.971, 11.677], [9.104, 5.886, 6.74], [1.35, 9.315, 8.47], [1.629, 4.279, 10.825], [9.908, 10.448, 10.042], [0.449, 5.307, 11.271], [2.081, 4.222, 7.969], [1.308, 1.248, 7.745], [0.946, 4.78, 6.962], [2.177, 1.953, 5.361], [5.29, 3.851, 12.551], [8.712, 1.345, 8.068], [7.225, 9.553, 11.349], [7.343, 9.203, 7.008], [6.665, 4.953, 6.467], [5.53, 6.832, 16.913], [1.139, 9.95, 5.881], [7.312, 0.256, 10.236], [3.938, 5.705, 9.635], [8.544, 0.18, 9.192], [5.803, 9.532, 7.4], [6.145, 2.661, 7.938], [0.892, 7.412, 6.62], [7.179, 6.339, 8.626], [8.114, 4.078, 12.567], [1.351, 3.748, 9.33], [3.102, 1.898, 11.024], [2.012, 0.276, 8.856], [4.918, 3.121, 5.623], [4.002, 1.449, 12.308], [10.025, 1.533, 5.779], [2.069, 0.857, 10.352], [10.18, 9.488, 11.367], [4.187, 2.442, 9.943], [3.613, 2.255, 6.134], [4.274, 7.104, 10.281], [8.68, 9.236, 11.961], [2.595, 9.254, 21.438], [9.601, 7.583, 22.569], [0.862, 5.146, 20.96], [1.248, 5.408, 18.936], [9.56, 2.254, 20.367], [9.624, 2.128, 16.169], [9.61, 4.157, 21.466], [4.395, 5.156, 17.01], [6.194, 7.633, 18.843], [7.852, 6.338, 22.696], [4.227, 8.189, 19.034], [7.936, 0.812, 20.12], [6.099, 1.191, 22.143], [4.398, 3.2, 19.978], [7.642, 8.81, 19.653], [8.191, 3.515, 15.29], [7.771, 8.201, 17.399], [7.923, 1.036, 16.468], [4.342, -0.145, 21.976], [7.843, -0.145, 21.987], [6.098, 7.591, 22.562], [4.475, 1.804, 16.492], [6.205, 1.535, 18.382], [9.555, 9.893, 18.16], [0.7, 0.915, 16.356], [4.354, 8.777, 23.279], [0.979, 8.539, 18.966], [9.602, 1.187, 22.159], [0.956, 0.051, 18.168], [9.584, 4.167, 13.924], [4.253, 0.642, 18.006], [4.362, 5.15, 20.959], [3.261, 2.942, 14.146], [2.601, 1.191, 22.141], [7.801, 6.092, 18.99], [2.59, 6.684, 20.762], [0.76, 6.947, 15.458], [2.821, 9.847, 17.244], [2.708, 7.588, 14.272], [6.068, 4.147, 16.918], [2.679, 2.266, 20.483], [6.112, 4.163, 21.456], [10.326, 4.014, 16.617], [0.841, -0.147, 21.986], [6.092, 6.683, 20.756], [4.351, 6.336, 22.699], [5.39, 7.954, 13.909], [0.847, 8.773, 23.287], [2.665, 6.824, 16.822], [7.558, -0.185, 18.158], [7.841, 8.776, 23.287], [5.856, 2.053, 14.248], [2.611, 4.161, 21.457], [0.852, 6.332, 22.706], [7.879, 3.321, 19.888], [7.867, 5.147, 20.958], [0.885, 3.223, 20.062], [9.571, 6.06, 14.581], [10.403, 2.388, 14.293], [6.1, 9.256, 21.427], [6.35, 2.325, 16.158], [11.07, 8.79, 15.195], [1.157, 3.599, 17.975], [9.403, 7.889, 18.809], [6.181, 2.287, 20.36], [2.598, 7.586, 22.567], [10.144, 6.907, 17.181], [1.402, 4.988, 14.314], [0.842, 0.672, 20.155], [9.604, 6.68, 20.761], [9.595, 9.25, 21.441], [2.52, 7.277, 18.828], [4.145, 8.361, 15.958], [1.706, 0.237, 14.275], [2.408, 1.821, 18.433], [3.013, 5.131, 10.913], [6.271, 10.081, 12.538], [3.814, 6.938, 12.578], [10.07, 2.092, 18.295], [4.059, 5.286, 14.926], [5.646, 9.645, 17.523], [4.274, 0.703, 20.115], [7.974, 5.879, 16.46]]}, "run_times": ["melt and quench of 2 cells with the learned potential PET-MAD, 64 runs (155 atoms): 1,849 to 4,348 s each on 4 vCPUs (AMD EPYC, Intel Xeon).", "r²SCAN relaxation, 128 runs (155 atoms): 403 to 8,822 s each on 16 vCPUs (AMD EPYC, Intel Xeon).", "HSE06 single point, 4 runs (155 atoms): 722 to 1,228 s each on 16 vCPUs (AMD EPYC, Intel Xeon)."]}